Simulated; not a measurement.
{"formula": "BaCu3InS4", "space_group": "Ama2", "property": "Pockels effect", "method": {"name": "r²SCAN perturbation theory for χ⁽²⁾, the Raman tensors, the Born charges and the vibrations at Γ, in a clamped cell at 0 K and at low optical frequency", "program": "The DFT code, with our own scripts for combining those by Veithen, Gonze and Ghosez's formula", "known_error": "The error of these figures isn't known, since our tests against measurement counted no such run."}, "notes": ["Copper's filled 3d levels lie too high in r²SCAN, which often makes the gap far too narrow, so the electrons' response may be several times too large.", "The remaining notes are on the crystal's structure and ground state.", "r²SCAN puts Cu's and Ag's filled d levels too high, so such a compound's gap is typically 0.6 to 1.1 eV too narrow, and can close."], "caution": "Some of these results are doubtful; see the notes after them.", "values": {"largest_r_pm_per_V": null, "largest_n3r_pm_per_V": null, "largest_n3r_over_the_permittivity_along_the_field_pm_per_V": null}, "structure": {"cell": {"a": 10.557, "b": 10.763, "c": 6.684}, "sites": [["Ba", "4a", 0, 0, 0], ["Cu", "4b", 0.25, 0.1126, 0.2976], ["Cu", "8c", 0.1234, 0.2136, 0.5879], ["In", "4b", 0.25, 0.3653, 0.0888], ["S", "4b", 0.25, 0.0754, 0.7508], ["S", "4b", 0.25, 0.4056, 0.7296], ["S", "8c", 0.0738, 0.248, 0.2547]], "relaxed_in": "r²SCAN", "starting_structure": "a calculated one from the Open Quantum Materials Database"}, "ground_state": {"method": "r²SCAN", "program": "dft", "energy_above_hull_meV_per_atom": 12, "magnetic_order": "none"}, "notes_on_the_results": {"notes": ["This run failed a check, so its figures are only in these notes, as calculated, and aren't given as values. The polar vibrations' springs are so weak, above all that of the one at 14 cm⁻¹, that an error of 0.06 eV/Å² in the force constants could change the result by more than a quarter. That vibration's kinetic energy is 89% Cu.", "The electrons' response keeps r²SCAN's own gap, which is about 1.2 eV on its k-mesh, though a mesh can miss the band edges. The cell is clamped, as above its acoustic resonances, so the part that a piezoelectric strain adds is left out.", "r in pm/V, with its electrons' and its ions' parts in brackets, and x, y and z along a, b and c: r₅₁ = −6.70 (+1.09, −7.79), r₁₃ = +1.95 (+1.07, +0.88), r₃₃ = +1.70 (+1.70, 0.00), r₂₃ = −0.75 (+0.60, −1.35), r₄₂ = −0.53 (+0.60, −1.13), and symmetry gives the rest.", "The largest coefficient for any polarisation of the light and direction of the field is 6.94 pm/V, for light polarised at θ = 45° from z and φ = 0° from x, and a field at θ = 75° from z and φ = 180° from x. The clamped permittivity along that field is 14.3.", "Of that coefficient, taken as positive, the electrons give −0.69 pm/V and the ions +7.63. The ions' largest part comes from the vibration at 14 cm⁻¹ (+6.98 pm/V, with its kinetic energy 89% on Cu). With the force constants stiffer by an assumed error of 0.06 eV/Å², the largest r would be about 3.11 pm/V. With them as much softer, it could change far more.", "The electrons' refractive index n at low frequency is 2.689 for light polarised along a, 2.666 along b and 2.666 along c. A field E changes the refractive index n by −n³rE/2.", "The product n³r reaches 133 pm/V, for about the same light and field as r.", "The ratio of n³r to the clamped permittivity along the field reaches 9.38 pm/V, for about the same light and field as r."]}, "run_times": {"this_property": ["r²SCAN DFPT Raman tensors and χ⁽²⁾ with their ground state (18 atoms, 48 k-points, 320-point k-mesh for the density and further k-points of its own for the field's response): 10 min on 16 vCPUs (AMD EPYC).", "r²SCAN DFPT Γ-point phonons, permittivity and Born charges with their ground state (18 atoms, 75 k-points, further k-points of its own for the field's response): 4.4 min on 16 vCPUs (AMD EPYC).", "r²SCAN DFPT Γ-point phonons with their ground state (18 atoms, 256 k-points): 5.2 min on 16 vCPUs (AMD EPYC).", "Together these used 5.2 vCPU-hours."]}}